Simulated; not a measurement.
{"formula": "Ag5(AsO4)F2", "space_group": "Amm2", "property": "Raman spectrum", "method": {"name": "harmonic modes at Γ, from force constants, Born charges and Raman tensors by perturbation theory in r²SCAN, with Placzek's formula for a powder's areas at 532 nm and 300 K, off resonance", "program": "The DFT code, with our own scripts for the modes, their symmetries and their areas", "known_error": "In our tests on 40 insulators, half of 110 measured Raman lines were met within 1.4%, and nine in ten within 7%."}, "notes": ["Strongest means of largest area. Widths aren't calculated, and a narrow line may stand taller.", "A mode whose frequency is imaginary or zero has no Raman strength.", "Only a few kinds of bond are examined in naming a mode's motion, so it may also stretch others.", "A negative frequency is an imaginary one.", "Stability away from Γ wasn't calculated.", "The remaining notes are on the crystal's structure and ground state.", "r²SCAN puts Cu's and Ag's filled d levels too high, so such a compound's gap is typically 0.8 to 1.5 eV too narrow, and can close."], "caution": "Some of these results are doubtful; see the notes after them.", "values": {"lines_allowed_by_symmetry": 33, "strongest_line_cm-1": null, "strongest_line_percent_of_area": null, "strongest_line_efficiency_1e-9_per_cm_per_sr": null, "total_efficiency_1e-9_per_cm_per_sr": null, "lines": [{"frequency_cm-1": -10, "symmetry": "A2", "area_percent_of_strongest": null, "kinetic_energy_and_motion": "Ag 81%"}, {"frequency_cm-1": 21, "symmetry": "B2", "area_percent_of_strongest": null, "kinetic_energy_and_motion": "Ag 75%, F 18%"}, {"frequency_cm-1": 26, "symmetry": "B1", "area_percent_of_strongest": null, "kinetic_energy_and_motion": "Ag 79%"}, {"frequency_cm-1": 47, "symmetry": "A2", "area_percent_of_strongest": null, "kinetic_energy_and_motion": "Ag 96%"}, {"frequency_cm-1": 48, "symmetry": "A1", "area_percent_of_strongest": null, "kinetic_energy_and_motion": "Ag 86%"}, {"frequency_cm-1": 56, "symmetry": "B2", "area_percent_of_strongest": null, "kinetic_energy_and_motion": "Ag 92%"}, {"frequency_cm-1": 65, "symmetry": "A2", "area_percent_of_strongest": null, "kinetic_energy_and_motion": "Ag 99%"}, {"frequency_cm-1": 71, "symmetry": "A1", "area_percent_of_strongest": null, "kinetic_energy_and_motion": "Ag 80%"}, {"frequency_cm-1": 71, "symmetry": "B1", "area_percent_of_strongest": null, "kinetic_energy_and_motion": "Ag 99%"}, {"frequency_cm-1": 81, "symmetry": "B1", "area_percent_of_strongest": null, "kinetic_energy_and_motion": "Ag 93%"}, {"frequency_cm-1": 96, "symmetry": "B2", "area_percent_of_strongest": null, "kinetic_energy_and_motion": "Ag 82%"}, {"frequency_cm-1": 107, "symmetry": "B2", "area_percent_of_strongest": null, "kinetic_energy_and_motion": "Ag 37%, O 31%, As 29%; shifts AsO₄ groups"}, {"frequency_cm-1": 110, "symmetry": "A2", "area_percent_of_strongest": null, "kinetic_energy_and_motion": "O 60%, F 36%; turns AsO₄ groups"}, {"frequency_cm-1": 114, "symmetry": "A1", "area_percent_of_strongest": null, "kinetic_energy_and_motion": "Ag 86%"}, {"frequency_cm-1": 121, "symmetry": "A1", "area_percent_of_strongest": null, "kinetic_energy_and_motion": "F 41%, Ag 34%; stretches Ag–F"}, {"frequency_cm-1": 140, "symmetry": "B2", "area_percent_of_strongest": null, "kinetic_energy_and_motion": "F 67%, Ag 25%; stretches Ag–F"}, {"frequency_cm-1": 162, "symmetry": "A1", "area_percent_of_strongest": null, "kinetic_energy_and_motion": "F 46%, Ag 24%, As 18%; stretches Ag–F"}, {"frequency_cm-1": 185, "symmetry": "B1", "area_percent_of_strongest": null, "kinetic_energy_and_motion": "O 42%, As 31%, Ag 24%; stretches Ag–O"}, {"frequency_cm-1": 208, "symmetry": "A1", "area_percent_of_strongest": null, "kinetic_energy_and_motion": "F 83%, Ag 15%; stretches Ag–F"}, {"frequency_cm-1": 210, "symmetry": "B2", "area_percent_of_strongest": null, "kinetic_energy_and_motion": "O 91%; turns AsO₄ groups"}, {"frequency_cm-1": 234, "symmetry": "A2", "area_percent_of_strongest": null, "kinetic_energy_and_motion": "F 48%, O 33%, Ag 20%; stretches Ag–F"}, {"frequency_cm-1": 265, "symmetry": "B1", "area_percent_of_strongest": null, "kinetic_energy_and_motion": "F 78%; stretches Ag–F"}, {"frequency_cm-1": 272, "symmetry": "B2", "area_percent_of_strongest": null, "kinetic_energy_and_motion": "F 94%; stretches Ag–F"}, {"frequency_cm-1": 301, "symmetry": "A2", "area_percent_of_strongest": null, "kinetic_energy_and_motion": "O 97%; bends AsO₄ groups"}, {"frequency_cm-1": 313, "symmetry": "B1", "area_percent_of_strongest": null, "kinetic_energy_and_motion": "O 70%, Ag 22%; turns AsO₄ groups"}, {"frequency_cm-1": 329, "symmetry": "A1", "area_percent_of_strongest": null, "kinetic_energy_and_motion": "O 91%; bends AsO₄ groups"}, {"frequency_cm-1": 347, "symmetry": "B2", "area_percent_of_strongest": null, "kinetic_energy_and_motion": "O 71%, As 26%; bends AsO₄ groups"}, {"frequency_cm-1": 388, "symmetry": "B1", "area_percent_of_strongest": null, "kinetic_energy_and_motion": "O 79%; bends AsO₄ groups"}, {"frequency_cm-1": 398, "symmetry": "A1", "area_percent_of_strongest": null, "kinetic_energy_and_motion": "O 81%, As 18%; bends AsO₄ groups"}, {"frequency_cm-1": 766, "symmetry": "B2", "area_percent_of_strongest": null, "kinetic_energy_and_motion": "O 79%, As 21%; stretches As–O antisymmetrically"}, {"frequency_cm-1": 767, "symmetry": "A1", "area_percent_of_strongest": null, "kinetic_energy_and_motion": "O 87%; stretches As–O"}, {"frequency_cm-1": 775, "symmetry": "B1", "area_percent_of_strongest": null, "kinetic_energy_and_motion": "O 82%, As 18%; stretches As–O antisymmetrically"}, {"frequency_cm-1": 798, "symmetry": "A1", "area_percent_of_strongest": null, "kinetic_energy_and_motion": "O 94%; stretches As–O"}], "optical_modes_by_where_symmetry_allows_them": {"Raman": "6A2", "Raman and infrared": "10A1 + 8B1 + 9B2"}, "mean_electronic_permittivity": null}, "structure": {"cell": {"a": 6.999, "b": 8.876, "c": 5.589}, "sites": [["Ag", "2a", 0, 0, 0], ["Ag", "8f", 0.2524, 0.1676, 0.3994], ["As", "2b", 0.5, 0, 0.8868], ["O", "4c", 0.3073, 0, 0.0715], ["O", "4e", 0.5, 0.1576, 0.7152], ["F", "4d", 0, 0.1876, 0.6691]], "relaxed_in": "r²SCAN", "starting_structure": "a calculated one from the Alexandria database"}, "ground_state": {"method": "r²SCAN", "program": "dft", "energy_above_hull_meV_per_atom": 24, "magnetic_order": "none"}, "notes_on_the_results": {"notes": ["Those differ slightly, which adds to the error of any difference between the runs, and can by itself fail a check.", "In r²SCAN the crystal has almost no gap, so any laser would be in resonance.", "In r²SCAN the gap is only 0.09 eV, under our limit of 0.1 eV, below which the response to a field may not be converged.", "In r²SCAN the least direct gap is only 0.33 eV, under our limit of 0.7 eV, below which a response of third order depends strongly on the gap, and may not be converged. So the lines' areas, the permittivity and any longitudinal frequency are unsettled, and nothing that rests on them counts as a value.", "Its lines under 50 cm⁻¹ aren't counted among the strongest, in the shares or in the efficiencies. They lie close to the laser's own line, and their areas go nearly as the inverse square of an unsure frequency. As calculated, and in percent of the strongest line above 50 cm⁻¹, those areas are 97 at 21, under 1 at 26, 11 at 47 and 23 at 48 cm⁻¹.", "By the unsettled areas, the line of largest area above 50 cm⁻¹, at 798 cm⁻¹ and of symmetry A1, has an efficiency of 670 × 10⁻⁹ per cm and steradian, and 20% of the area of all the transverse lines above 50 cm⁻¹. Together, they have 3296 × 10⁻⁹ per cm and steradian.", "In the vibration at 798 cm⁻¹, with the largest move of an atom taken as 0.1 Å, the first-order changes of length include +0.01 to +0.11 Å for As–O (1.70 Å long) and −0.07 to 0.00 Å for Ag–O (2.19 to 2.54 Å long, and changing most at 2.19).", "For the three strongest lines above 50 cm⁻¹ by the unsettled areas, the sites with at least 15% of the kinetic energy are: O1 (90%) in the A1 line at 798 cm⁻¹; O2 (85%) in the A1 line at 767 cm⁻¹; F (36%), O2 (31%) and O1 (29%) in the A2 line at 110 cm⁻¹. An element's sites are numbered in the structure's order.", "With a least direct gap of only 0.33 eV in r²SCAN, the Raman strengths are rough, and in our test a gap of 1.2 eV gave ZnO the wrong strongest line. They grow fast as a gap narrows, so any error in the gap shows in them, and a laser of 2.33 eV that is near the real gap, or above it, gives other strengths, by resonance.", "The lowest frequency is too near zero to tell whether the crystal would distort, since for such a vibration a real one under 60 cm⁻¹ can't be told from an imaginary one.", "Polar modes are given at their transverse frequencies, with only the Raman area that is scattered within about 15 cm⁻¹ of those. Their longitudinal and oblique waves scatter at other frequencies, up to 813 cm⁻¹, and are left out of the lines, the total and the shares."]}, "run_times": {"this_property": ["r²SCAN DFPT Γ-point phonons with their ground state (12 atoms, 480 k-points): 23 min on 16 vCPUs (AMD EPYC).", "r²SCAN DFPT Γ-point phonons, permittivity and Born charges with their ground state (12 atoms, 240 k-points, further k-points of its own for the field's response): 8.0 min on 16 vCPUs (Intel Xeon).", "r²SCAN DFPT Γ-point phonons with their ground state (12 atoms, 1,008 k-points): 6.1 min on 16 vCPUs (Intel Xeon).", "r²SCAN DFPT Raman tensors and χ⁽²⁾ with their ground state (12 atoms, 100 k-points, 384-point k-mesh for the density and further k-points of its own for the field's response): 15 min on 16 vCPUs (Intel Xeon).", "Together these used 14 vCPU-hours."]}}